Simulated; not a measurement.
{"formula": "Rb2PtS2", "space_group": "Immm", "property": "electronic permittivity and Born charges", "method": {"name": "HSE06 perturbation theory, with the ions held, on the structure from r²SCAN+rVV10", "program": "dft", "known_error": "In our tests of HSE06 on 19 crystals without moments, the electronic permittivity was typically 2% from the measured one, and at worst 35% too low."}, "notes": ["The indices and the reflectance, at normal incidence, hold well below the gap and above the vibrations, and the polarisability is by Clausius and Mossotti's relation. A single permittivity is a mean over directions, and the single index and the reflectance follow from the mean electronic permittivity. The principal indices are listed lowest first, and the birefringence is their spread.", "Tensors have x along a and y in the plane of a and b, and a Born tensor is that of the atom at its site's listed position, with a row for each direction of the field.", "The structure's stability wasn't tested in HSE06.", "The values leave out spin–orbit coupling.", "The remaining notes are on the crystal's structure and ground state.", "The gap in r²SCAN+rVV10 is typically 20 to 30% too narrow, by our tests."], "caution": "Some of these results are doubtful; see the notes after them.", "values": {"electronic_permittivity": 4.77, "refractive_index": 2.18, "principal_refractive_indices": [1.851, 2.061, 2.577], "birefringence": 0.726, "reflectance_below_the_gap": 0.138, "electronic_polarisability_Å3_per_formula_unit": 17.1, "electronic_permittivity_tensor": [[6.64, 0, 0], [0, 4.25, 0], [0, 0, 3.43]], "born_charges_e": [{"site": "Rb", "mean": 1.26, "tensor": [[1.05, 0, 0], [0, 1.27, 0], [0, 0, 1.44]]}, {"site": "Pt", "mean": 0.48, "tensor": [[2.49, 0, 0], [0, 0.02, 0], [0, 0, -1.07]]}, {"site": "S", "mean": -1.5, "tensor": [[-2.3, 0, 0], [0, -1.28, 0], [0, 0, -0.91]]}]}, "structure": {"cell": {"a": 3.636, "b": 7.253, "c": 9.773}, "sites": [["Rb", "4i", 0, 0, 0.3083], ["Pt", "2b", 0, 0.5, 0.5], ["S", "4g", 0, 0.2106, 0]], "relaxed_in": "r²SCAN+rVV10", "starting_structure": "a measured one from the Crystallography Open Database"}, "ground_state": {"method": "r²SCAN+rVV10", "program": "dft", "energy_above_hull_meV_per_atom": 0, "magnetic_order": "none"}, "notes_on_the_results": {"notes": ["Those differ slightly, which adds to the error of any difference between the runs, and can by itself fail a check.", "The field's k-mesh was a little too coarse. So HSE06's response is corrected by two thirds of the change that r²SCAN shows from that mesh to a converged one, since HSE06's electronic permittivity changed by about that share in our tests. Uncorrected, the mean electronic permittivity is 4.72.", "Where the gap without exact exchange is narrow or closed, as it is here, HSE06's electronic permittivity can be far off.", "The remaining notes are on the crystal's structure and ground state.", "Learned potentials relaxed some other structures of this formula and put them higher, and DFT didn't calculate them, so one may still be lower."]}, "run_times": {"this_property": ["HSE06 single point (5 atoms, 45 k-points): 7 s on 16 vCPUs (Intel Xeon).", "HSE06 DFPT permittivity and Born charges with their ground state (5 atoms, 45 k-points): 2.9 min on 16 vCPUs (AMD EPYC).", "r²SCAN DFPT permittivity and Born charges with their ground state (5 atoms, 45 k-points): 62 s on 4 vCPUs (Intel Xeon).", "r²SCAN DFPT permittivity and Born charges with their ground state (5 atoms, 135 k-points, further k-points of its own for the field's response): 39 s on 4 vCPUs (AMD EPYC).", "Together these used 55 vCPU-minutes."]}}